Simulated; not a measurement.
{"formula": "Ag3PO4", "space_group": "Pmn2_1", "property": "elastic stiffness", "method": {"name": "r²SCAN, from the stresses under strains of about 1% with the atoms relaxed, at 0 K", "program": "dft", "known_error": "In our tests of r²SCAN on semiconductors and insulators without moments, the bulk modulus was typically 6% from the measured one (167 crystals), and the shear modulus 4%, mostly too high (57)."}, "notes": ["The constants are the independent ones, in Voigt's notation, with x along a and y in the plane of a and b.", "The first three moduli are a polycrystal's, as Hill's means of Reuss's and Voigt's bounds, and they give the sound speeds and the Debye temperature. The hydrostatic bulk modulus is a single crystal's, in the limit of zero pressure. The minimum conductivity is Cahill's estimate of what vibrations alone would carry in the same solid fully disordered, at high temperature, and isn't the crystal's.", "An elastically stable crystal can still have unstable vibrations.", "The remaining notes are on the crystal's structure and ground state.", "r²SCAN puts Cu's and Ag's filled d levels too high, so such a compound's gap is typically 0.8 to 1.5 eV too narrow, and can close."], "caution": "Some of these results are doubtful; see the notes after them.", "values": {"bulk_modulus_GPa": 66.8, "shear_modulus_GPa": 8.7, "young_modulus_GPa": 24.9, "poisson_ratio": 0.44, "elastically_stable": true, "elastic_constants_GPa": {"C11": 111, "C12": 72.9, "C13": 56.6, "C22": 92.0, "C23": 48.8, "C33": 71.2, "C44": 7.5, "C55": 0.9, "C66": 28.0}, "density_g_per_cm3": 6.29, "hydrostatic_bulk_modulus_GPa": 63.5, "bulk_modulus_bounds_GPa": [63.5, 70.1], "shear_modulus_bounds_GPa": [3.6, 13.7], "universal_anisotropy_index": 14, "bulk_over_shear_modulus": 7.72, "young_moduli_along_x_y_z_GPa": [45.9, 40.9, 39.3], "linear_compressibilities_along_x_y_z_per_TPa": [0.47, 5.1, 10.2], "longitudinal_sound_speed_km_per_s": 3.53, "transverse_sound_speed_km_per_s": 1.17, "mean_sound_speed_km_per_s": 1.33, "debye_temperature_K": 166, "minimum_lattice_thermal_conductivity_W_per_m_K": 0.57}, "measured": ["Measured on Ag3PO4 (P-43n): density 6.37 g/cm³.", "Measured on Ag3PO4 (cubic, P-43n): density 6.37 g/cm³ (298 K)."], "structure": {"cell": {"a": 6.976, "b": 5.809, "c": 5.454}, "sites": [["Ag", "2a", 0, 0.1972, 0], ["Ag", "4b", 0.2304, 0.615, 0.0356], ["P", "2a", 0, 0.8699, 0.5082], ["O", "2a", 0, 0.1296, 0.5685], ["O", "2a", 0, 0.8379, 0.2267], ["O", "4b", 0.1802, 0.7562, 0.6219]], "relaxed_in": "r²SCAN", "starting_structure": "a calculated one from the Alexandria database"}, "ground_state": {"method": "r²SCAN", "program": "dft", "energy_above_hull_meV_per_atom": 24, "magnetic_order": "none"}, "notes_on_the_results": {"notes": ["The crystal is so anisotropic that its polycrystal's shear modulus, and what follows from that, is only a rough guide. The stiffness against the strain ε₅ is so near zero that a small error could make the crystal unstable.", "With so soft a strain, the shear modulus, and all that follows from that, is rough.", "The remaining notes are on the crystal's structure and ground state.", "The crystal lies 24 meV per atom above another structure of this formula, one built by analogy with a form of Ag₃VO₄, in space group C2/c.", "Another structure of this formula, a measured one (COD 1007043) in space group P-43n, lies 12 meV per atom below the crystal."]}, "run_times": {"this_property": ["r²SCAN relaxation in a fixed cell for the elastic constants, 7 runs (16 atoms, 240 k-points): from 16 s (1 step) to 57 s (7 steps) on 16 vCPUs (AMD EPYC), summing to 5.2 min.", "r²SCAN single point for the elastic constants (16 atoms, 240 k-points): 37 s on 4 vCPUs (AMD EPYC).", "Together these used 86 vCPU-minutes."]}}